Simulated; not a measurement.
{"material": "amorphous Ti₀.₉Nb₀.₁O₂.₀₅ on GaN", "family": "amorphous insulators on GaN and silicon carbide", "design": {"channel": "GaN", "host": "Ti", "guest": "Nb", "share": 0.1, "nitrogen": 0}, "what": "one cell of amorphous Ti₀.₉Nb₀.₁O₂.₀₅", "formula": "Nb4Ti31O72", "method": "Quenched from the melt with the learned potential PET-MAD, which also gave the vibrations, and relaxed with its cell in r²SCAN (our DFT code). The gap with vibrations is from one snapshot, so its difference from the gap at rest is noisy. A gap is at Γ. It passes over one filled level for every 20 anions, and up to as many empty ones that are spread over fewer than ten atoms. The number of empty levels that are passed over is 0 in r²SCAN, 0 in HSE06, and in dielectric-dependent PBE0 0 at rest and 2 in the snapshot. So those four gaps may not all end on the same level. With no empty level passed over in each, and the same filled ones, the gaps would be 3.43, 4.59, 5.24 and 4.85 eV. Our DFT code is version 0.2.0, and VASP is version 6.6.1, in our patched build r10. PET-MAD gives forces in two ways, as the gradient of its energy and by a quicker direct prediction, which needn't agree with it. This cell was quenched with the gradient, and the glasses in the method's own check against measurements with the direct forces. The optical permittivity is from r²SCAN in VASP.", "check_against_measurements": {"summary": "Barriers for holes were compared with 18 photoemission values from three groups, mostly of simple oxides on GaN. A change of insulator within one group's values was 0.63 eV off, against 1.03 eV for predicting no change, but among the metal oxides alone it was hardly better than predicting no change. Barriers for electrons failed the same check (1.6 eV off, no better than no change), and oxynitrides, the interface's own dipole and the other properties are unchecked.", "properties": {"barrier for holes": {"bar": "missed, with an error in a change of 0.63 eV, where 0.5 was allowed and predicting no change gives 1.03", "least_change_taken_as_resolved": "0.65 eV"}}, "failed": {"barrier for electrons": "an error in a change of 1.63 eV, against a bar of 0.50 and 1.60 for predicting no change"}}, "known_limit": "Against 12 measured cases on GaN and SiC, ten of this method's conduction edges were within about 0.8 eV, as often high as low. MgO's was about 3 eV too low, and that of an oxide of Al and Ti 1.5 eV too high. So a change in the barrier for electrons between insulators was no better than predicting none.", "caveats": ["By our own rule, a cell is partly crystallised if its cations' strongest Bragg peak is over half a perfect crystal's. Glassy ones have 0.15 to 0.4 of it, and some lie between.", "The hybrid's gaps of these glasses can miss those of real films by about 2 eV either way. Silica's is 9.9 eV against a measured 8.9 (Afanas'ev and Stesmans, 2000), and MgO's barriers on GaN are 2.3 eV for holes and 0.1 for electrons, against a measured 1.2 and 2.8 (Supardan and colleagues, 2019)."], "quench_ps": 13.8, "partly_crystallised": false, "density_g_cm3": 3.193, "optical_permittivity_zz": 4.198, "gap_ev": {"r2scan": 3.431, "hse06": 4.587, "dielectric_dependent_pbe0": 5.242, "dielectric_dependent_pbe0_with_vibrations": 5.215}, "cations": {"Nb": {"anions_around": 5.75, "median_bond_angstrom": 1.954}, "Ti": {"anions_around": 5.065, "median_bond_angstrom": 1.889}}, "largest_force_left_ev_angstrom": 0.041, "structure_from_learned_potential": {"lattice_angstrom": [[11.633, 0.0, 0.0], [0.0, 11.633, 0.0], [0.0, 0.0, 11.633]], "sites_fractional": [["Ti", 0.309, 0.6183, 0.2596], ["Ti", 0.2933, 0.5167, 0.8059], ["Nb", 0.7288, 0.6896, 0.7031], ["O", 0.24, 0.9693, 0.5131], ["O", 0.495, 0.0161, 0.1585], ["Ti", 0.3428, 0.066, 0.1604], ["O", 0.3309, 0.551, 0.6612], ["Ti", 0.4863, 0.4568, 0.3502], ["O", 0.337, 0.0951, 0.3132], ["O", 0.8894, 0.7348, 0.6686], ["O", 0.682, 0.8272, 0.6139], ["O", 0.7176, 0.3713, 0.585], ["O", 0.4397, 0.5026, 0.2024], ["O", 0.5744, 0.6808, 0.0237], ["O", 0.8678, 0.9828, 0.6162], ["O", 0.7556, 0.537, 0.7368], ["O", 0.3915, 0.9446, 0.6734], ["O", 0.7524, 0.0676, 0.2362], ["O", 0.023, 0.5593, 0.5361], ["Ti", 0.0309, 0.8142, 0.3414], ["O", 0.9959, 0.8234, 0.493], ["Ti", 0.9033, 0.1455, 0.5819], ["O", 0.1465, 0.3194, 0.6763], ["O", 0.3948, 0.5933, 0.3928], ["O", 0.9535, 0.8833, 0.835], ["Ti", 0.4391, 0.1783, 0.4368], ["Ti", 0.9186, 0.6738, 0.5175], ["Ti", 0.6581, 0.4974, 0.521], ["O", 0.7868, 0.4053, 0.0756], ["Nb", 0.4761, 0.0891, 0.6863], ["Ti", 0.8988, 0.3618, 0.1741], ["O", 0.9613, 0.6564, 0.356], ["O", 0.1196, 0.2115, 0.9065], ["O", 0.2131, 0.3262, 0.1011], ["O", 0.1396, 0.2106, 0.2963], ["O", 0.9724, 0.2405, 0.1107], ["Ti", 0.7288, 0.1816, 0.3402], ["O", 0.4072, 0.7096, 0.1676], ["O", 0.6287, 0.0491, 0.6577], ["Ti", 0.4333, 0.6105, 0.5628], ["Ti", 0.1941, 0.9201, 0.0229], ["O", 0.6403, 0.4776, 0.3628], ["O", 0.7075, 0.3414, 0.8476], ["O", 0.7755, 0.6158, 0.5146], ["Ti", 0.0812, 0.5452, 0.3661], ["Ti", 0.6632, 0.8142, 0.9939], ["O", 0.0317, 0.0989, 0.4814], ["Ti", 0.6649, 0.3499, 0.9942], ["O", 0.8513, 0.2139, 0.7102], ["O", 0.3899, 0.3263, 0.3535], ["Ti", 0.2218, 0.9618, 0.7163], ["O", 0.6303, 0.8349, 0.182], ["O", 0.037, 0.4528, 0.0087], ["O", 0.6291, 0.2043, 0.0367], ["O", 0.1263, 0.9411, 0.3114], ["Ti", 0.0045, 0.521, 0.872], ["Ti", 0.9405, 0.7996, 0.9611], ["O", 0.8175, 0.3013, 0.2895], ["O", 0.257, 0.5742, 0.0938], ["O", 0.5782, 0.2098, 0.3636], ["O", 0.7007, 0.7558, 0.8455], ["O", 0.1423, 0.828, 0.6886], ["O", 0.386, 0.1546, 0.0403], ["Ti", 0.5279, 0.0936, 0.9976], ["O", 0.143, 0.5588, 0.8204], ["Ti", 0.4709, 0.8574, 0.2028], ["Ti", 0.754, 0.9128, 0.2587], ["O", 0.4616, 0.2201, 0.5899], ["O", 0.3826, 0.5979, 0.9048], ["O", 0.013, 0.4676, 0.2354], ["O", 0.5044, 0.1219, 0.8417], ["O", 0.9494, 0.4323, 0.7453], ["Ti", 0.2209, 0.2471, 0.7901], ["O", 0.4791, 0.0305, 0.4906], ["Ti", 0.1159, 0.2103, 0.0591], ["Nb", 0.1611, 0.0743, 0.401], ["O", 0.137, 0.4134, 0.4591], ["Ti", 0.041, 0.4001, 0.5986], ["O", 0.7805, 0.1327, 0.4824], ["Ti", 0.7951, 0.3649, 0.7222], ["O", 0.9321, 0.65, 0.9155], ["O", 0.2599, 0.2045, 0.4782], ["O", 0.4246, 0.8623, 0.3447], ["O", 0.9047, 0.8618, 0.2687], ["Ti", 0.9974, 0.8888, 0.6825], ["O", 0.0732, 0.8241, 0.0443], ["O", 0.3212, 0.9046, 0.1169], ["Ti", 0.2278, 0.3151, 0.3717], ["O", 0.5826, 0.6224, 0.6214], ["O", 0.9472, 0.304, 0.5376], ["O", 0.1746, 0.0645, 0.0926], ["O", 0.3913, 0.758, 0.5505], ["O", 0.5425, 0.4476, 0.0097], ["O", 0.3115, 0.3663, 0.8385], ["O", 0.1704, 0.6822, 0.3224], ["Nb", 0.4569, 0.5796, 0.0478], ["O", 0.2934, 0.1242, 0.7338], ["O", 0.2303, 0.9374, 0.8769], ["Ti", 0.7188, 0.9627, 0.5599], ["O", 0.4981, 0.4603, 0.5154], ["O", 0.077, 0.0278, 0.696], ["O", 0.7107, 0.9165, 0.4034], ["Ti", 0.1518, 0.4654, 0.1229], ["O", 0.8116, 0.8416, 0.0419], ["O", 0.5865, 0.9413, 0.9683], ["Ti", 0.3822, 0.9045, 0.4999], ["O", 0.2184, 0.4756, 0.2815]]}, "structure_after_r2scan": {"lattice_angstrom": [[11.96, -0.408, 0.006], [-0.408, 11.684, -0.259], [0.006, -0.259, 11.214]], "sites_fractional": [["Ti", 0.3166, 0.6072, 0.2642], ["Ti", 0.276, 0.4998, 0.7966], ["Nb", 0.7431, 0.7012, 0.6963], ["O", 0.235, 0.9638, 0.5117], ["O", 0.4946, 0.0068, 0.1502], ["Ti", 0.3513, 0.0644, 0.1566], ["O", 0.3476, 0.5601, 0.6722], ["Ti", 0.4938, 0.4593, 0.3526], ["O", 0.3413, 0.0951, 0.3146], ["O", 0.9035, 0.7346, 0.6713], ["O", 0.7146, 0.8368, 0.6189], ["O", 0.6999, 0.3583, 0.5708], ["O", 0.4301, 0.4939, 0.1971], ["O", 0.5558, 0.6897, 0.984], ["O", 0.8775, 0.0072, 0.6283], ["O", 0.7569, 0.5358, 0.6927], ["O", 0.383, 0.9425, 0.6809], ["O", 0.7459, 0.0655, 0.2274], ["O", 0.0227, 0.5585, 0.5357], ["Ti", 0.0086, 0.8331, 0.3393], ["O", 0.9774, 0.8412, 0.4975], ["Ti", 0.917, 0.163, 0.5913], ["O", 0.0578, 0.2486, 0.6502], ["O", 0.4227, 0.5964, 0.3949], ["O", 0.9496, 0.8956, 0.8403], ["Ti", 0.4429, 0.1825, 0.4369], ["Ti", 0.9285, 0.6757, 0.512], ["Ti", 0.6644, 0.499, 0.5296], ["O", 0.8147, 0.4031, 0.0717], ["Nb", 0.4737, 0.0894, 0.6849], ["Ti", 0.9077, 0.3538, 0.1822], ["O", 0.9999, 0.6721, 0.3512], ["O", 0.1131, 0.1888, 0.9065], ["O", 0.2115, 0.3342, 0.0827], ["O", 0.1563, 0.2095, 0.2931], ["O", 0.9852, 0.2383, 0.1194], ["Ti", 0.728, 0.1761, 0.3442], ["O", 0.414, 0.6943, 0.1563], ["O", 0.6223, 0.046, 0.6497], ["Ti", 0.4484, 0.6202, 0.5664], ["Ti", 0.1852, 0.9136, 0.0318], ["O", 0.6421, 0.4792, 0.3591], ["O", 0.7071, 0.3582, 0.8389], ["O", 0.7877, 0.6259, 0.4927], ["Ti", 0.104, 0.5463, 0.3854], ["Ti", 0.6588, 0.821, 0.9928], ["O", 0.0321, 0.0962, 0.4685], ["Ti", 0.6867, 0.3544, 0.9957], ["O", 0.8386, 0.2234, 0.7103], ["O", 0.3947, 0.3238, 0.362], ["Ti", 0.226, 0.9567, 0.7198], ["O", 0.6154, 0.8317, 0.1713], ["O", 0.037, 0.4584, 0.0059], ["O", 0.6459, 0.2091, 0.0404], ["O", 0.1234, 0.9387, 0.3003], ["Ti", 0.0105, 0.5348, 0.8744], ["Ti", 0.9235, 0.8073, 0.9647], ["O", 0.8147, 0.2978, 0.2931], ["O", 0.2171, 0.5992, 0.1262], ["O", 0.5795, 0.2014, 0.366], ["O", 0.7296, 0.7547, 0.8518], ["O", 0.1264, 0.834, 0.6804], ["O", 0.409, 0.1623, 0.0525], ["Ti", 0.5417, 0.0957, 0.0024], ["O", 0.1487, 0.5757, 0.8192], ["Ti", 0.457, 0.8502, 0.1918], ["Ti", 0.7389, 0.9138, 0.2538], ["O", 0.4669, 0.2231, 0.5979], ["O", 0.368, 0.5185, 0.9309], ["O", 0.0201, 0.4614, 0.2487], ["O", 0.5085, 0.1222, 0.8447], ["O", 0.9486, 0.4414, 0.7471], ["Ti", 0.1689, 0.2, 0.7566], ["O", 0.4616, 0.0322, 0.4942], ["Ti", 0.1238, 0.2051, 0.0656], ["Nb", 0.1642, 0.073, 0.4031], ["O", 0.1472, 0.4116, 0.4818], ["Ti", 0.0292, 0.3964, 0.6006], ["O", 0.7914, 0.1289, 0.4796], ["Ti", 0.79, 0.3714, 0.7042], ["O", 0.9324, 0.6555, 0.92], ["O", 0.2573, 0.2032, 0.4913], ["O", 0.4069, 0.8541, 0.3376], ["O", 0.8805, 0.8665, 0.277], ["Ti", 0.9935, 0.9013, 0.6829], ["O", 0.05, 0.8365, 0.0566], ["O", 0.3154, 0.8948, 0.1138], ["Ti", 0.2358, 0.3163, 0.3849], ["O", 0.5961, 0.6403, 0.6189], ["O", 0.9159, 0.3325, 0.5268], ["O", 0.1917, 0.0643, 0.0932], ["O", 0.4075, 0.7635, 0.5556], ["O", 0.585, 0.4602, 0.0314], ["O", 0.2285, 0.3547, 0.7639], ["O", 0.214, 0.6595, 0.3771], ["Nb", 0.4742, 0.565, 0.0451], ["O", 0.2937, 0.1225, 0.7351], ["O", 0.2256, 0.9249, 0.8814], ["Ti", 0.7282, 0.9783, 0.5611], ["O", 0.5079, 0.4638, 0.5236], ["O", 0.0927, 0.0389, 0.7083], ["O", 0.6893, 0.9257, 0.4038], ["Ti", 0.1417, 0.4647, 0.1286], ["O", 0.8026, 0.8504, 0.0563], ["O", 0.6014, 0.949, 0.9575], ["Ti", 0.3721, 0.9, 0.4972], ["O", 0.2257, 0.4626, 0.2896]]}, "run_times": ["r²SCAN and HSE06 on the channel's crystal in our DFT code (4 atoms): 11 s on 16 vCPUs (Intel Xeon).", "melt and quench of the insulator on the channel with PET-MAD, 10 runs (287 atoms): 1,084 to 1,875 s each on 16 vCPUs (AMD EPYC).", "r²SCAN relaxation of the stack in our DFT code, 10 runs (377 atoms): 315 to 702 s each on 16 vCPUs (AMD EPYC, Intel Xeon).", "melt, quench and vibrations of the glass with PET-MAD, on its energy's gradient, 6 runs (107 atoms): 1,930 to 2,002 s each on 4 vCPUs (Intel Xeon).", "r²SCAN relaxation of the glass in our DFT code, 6 runs (107 atoms): 253 to 1,391 s each on 16 vCPUs (AMD EPYC, Intel Xeon).", "levels of the glass in our DFT code, once with HSE06 and twice with dielectric-dependent PBE0, 6 runs (107 atoms): 326 to 643 s each on 16 vCPUs (AMD EPYC, Intel Xeon)."]}